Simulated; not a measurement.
{"formula": "AgZn2AlSe4", "space_group": "I-42m", "property": "point defect", "of": {"defect": "Zn vacancy"}, "method": {"name": "r²SCAN supercell at one k-point, searched from several starting structures in PBEsol, corrected for its size, and set against HSE06's band edges", "program": "VASP 6.6.1, with our DFT code for the band edges and the permittivity, and pydefect 0.10.1 for the correction", "known_error": "This sort of defect wasn't checked systematically, but donors' levels deeper than 0.1 eV were 0.4 eV from measured ones on average, and anion vacancies' 0.6 eV, and localised holes were up to 0.8 eV too deep; formation energies were 0.5 eV off for Schottky and Frenkel pairs, nearly all in halides, and a like calculation of neutral oxygen vacancies was 0.8 eV off."}, "notes": ["Charges from +4 to −2 were calculated, in a supercell of 48 atoms whose images lie 10.8 Å apart. There, at one mean-value k-point, away from Γ, VASP relaxed 30 defect structures with PBEsol, and then, with r²SCAN, the best at each charge that the defect held. A relaxation stops, often at its first step in the second functional, once it is predicted to gain under 4 meV more in the first or 8 meV in the second, and that gain is counted. One that runs out of steps may have up to 50 meV left. The size correction (after Kumagai and Oba) uses a static permittivity of 9.0 to 9.3 by axis.", "The remaining notes are on the crystal's structure and ground state.", "r²SCAN puts Cu's and Ag's filled d levels too high, so such a compound's gap is typically 0.6 to 1.1 eV too narrow, and can close."], "caution": "Some of these results are doubtful; see the notes after them.", "values": {"host_band_gap_eV": 2.21, "stable_charges": [2, 0, -1, -2], "further_charges_may_be_stable": true, "transition_levels": [{"charges": "+2/0", "above_valence_band_eV": 0.07, "below_conduction_band_eV": 2.14}, {"charges": "0/-1", "above_valence_band_eV": null, "below_conduction_band_eV": null}, {"charges": "-1/-2", "above_valence_band_eV": 1.06, "below_conduction_band_eV": 1.15, "kind": "hole localised at the defect"}], "formation_energy_with_fermi_level_at_valence_band_top_eV": {"+3": 2.22, "+2": 1.82, "0": 1.96, "-1": 2.04, "-2": 3.09}, "formation_energy_with_fermi_level_in_mid_gap_eV": 0.88, "growth_for_these_energies": {"favours_the_defect": "most", "chemical_potentials_from_elements_at_0_K_eV": {"Zn": -1.7}, "in_equilibrium_with": ["the phases into which the crystal would decompose, in its place", "elemental Se", "solid ZnSe from the Materials Project"]}, "opposite_growth": {"chemical_potentials_from_elements_at_0_K_eV": {"Zn": -1.02}, "in_equilibrium_with": ["the phases into which the crystal would decompose, in its place", "elemental Ag", "solid AgAlSe₂ from the Materials Project", "solid ZnAl₂Se₄ from the Materials Project"], "adds_to_formation_energy_eV": 0.69}, "unpaired_electrons": {"+2": 0, "0": 2, "-1": 1, "-2": 0}}, "structure": {"cell": {"a": 5.813, "c": 11.202}, "sites": [["Ag", "2a", 0, 0, 0], ["Zn", "4d", 0, 0.5, 0.25], ["Al", "2b", 0, 0, 0.5], ["Se", "8i", 0.2328, 0.2328, 0.3714]], "relaxed_in": "r²SCAN", "starting_structure": "a calculated one, made by putting other elements into a structure from the Materials Project or the Crystallography Open Database and relaxing it with the learned potential PET-OMat"}, "ground_state": {"method": "r²SCAN", "program": "our DFT code", "energy_above_hull_meV_per_atom": 10, "magnetic_order": "none"}, "notes_on_the_results": {"notes": ["Aligned by the mean electrostatic potential, HSE06's valence-band top lies 0.39 eV below r²SCAN's, and its conduction-band bottom 0.17 eV above r²SCAN's, whose gap is 1.65 eV with the supercell's settings. Unless it is said below, a deep level stays put while those edges move, so its depth changes by that edge's shift.", "The level (+2/0) takes more than one electron at once (negative U), and there the charge +1 lies 0.28 eV higher. The level (0/−1) isn't settled, since if the localised hole comes out too deep, it comes out too near the valence band. The crossing (0/−2) doesn't depend on that, and lies 0.57 eV above the valence-band top. At the level (−1/−2) the hole is localised on and around one Se (one with 1 Ag, 1 Al and 1 Zn neighbours). Its energy is taken from the orbital that it empties, in the distorted cell with that orbital filled, since r²SCAN would spread it out, and moves with the valence-band top from r²SCAN to HSE06. In our tests holes that spread this far over their neighbours came out 0.2 to 0.3 eV too deep in a cell of the usual size. At a charge of 0 the hole has a wide orbital made of the band's own states, so that hole's energy is counted from the valence-band top, and moves with it from r²SCAN to HSE06.", "At a charge of −2, its 4 nearest Se (at first 2.47 Å away) move about 0.1 Å inwards. At a charge of 0, with two unpaired electrons, its 4 nearest Se (at first 2.47 Å away) move about 0.05 Å inwards. At a charge of +2, one Se atom nearby moves 2.0 Å, into the empty site, and then has 2 Se at 2.38 to 2.44 Å and 1 Ag at 2.67 Å. At a charge of −1 the defect has the localised hole. 31% of its orbital is on one Se, with 22% on one Ag and 14% on another Se nearby. The first Se's bond to Al, of 2.33 Å, lengthens by 0.05 Å, its bond to Zn, of 2.39 Å, lengthens by 0.06 Å, and its bond to Ag, of 2.58 Å, shortens by 0.02 Å. The Se moves 0.19 Å relative to those neighbours.", "These energies put the crystal 10 meV per atom above its competing phases of other formulas, which is within the functional's error, so it is taken as level with them, which narrows the chemical potentials' range or fixes them.", "The following capture's numbers are only for information, and aren't settled, since the carrier is loosely trapped, and in GaN such a one's emission came out 0.8 eV too low. At a charge of −1 the defect can capture an electron from the conduction-band bottom, which frees 1.15 eV. The atoms then move, by 3.2 amu^½ Å in mass-weighted distance, and give 0.26 eV to phonons, so the emission peaks at 0.90 eV. Of that relaxation, 0.10 eV is the correction for the cell's size, mostly for the ions' polarisation beyond it. The motion and its forces are only those within the cell. By the forces that set off that motion, the phonons' mean energy is 28 meV, and so the Huang–Rhys factor is 9.3. That makes the band 0.20 eV wide at half its height in the cold, and 0.28 eV at 300 K. The two states' parabolas cross 0.78 eV up, which is the classical barrier to capture without light. Any error in HSE06's gap passes into these energies.", "At a charge of 0 at least one starting structure didn't settle, or rearranged the whole cell, and is left out. At a charge of 0 or above, the vacancy's holes can bond the anions around it in many ways. So further starting structures brought those anions together, or moved one towards the empty site. The most promising new structures, if any, were also relaxed in r²SCAN, and count where it finds them clearly lower. A still lower one isn't ruled out. That near the valence-band top, and at so high a charge, (+2/0) may not lie in the gap at all, given the error of the correction for the cell's size.", "With the Fermi level at the valence-band top, Al on Zn's site and a distant vacancy of Al together cost 0.7 eV less, so there this vacancy may turn into such a pair. With the Fermi level at the conduction-band bottom, Ag on Zn's site and a distant vacancy of Ag together cost 0.5 eV less, so there this vacancy may turn into such a pair.", "These numbers aren't settled, and are only for information. With the Fermi level at the valence-band top, the formation energy came out at 2.17 eV at a charge of +1. Counted from the valence-band top, the runs put the level (0/−1) at 0.08 eV.", "With the Fermi level at the valence-band top, the formation energy is 2.94 eV at a charge of +4. By these runs that charge is never stable, and in a larger cell the defect may not keep it.", "With the Fermi level less than 0.66 eV below the conduction-band bottom its energy is below zero, so it would form until it had pushed the Fermi level back.", "Each charge's spin was chosen at a k-point that splits degenerate levels, and in PBEsol unless another came close there, so a higher one may be the true one. At a charge of +2 it has in effect become Se on Zn's site beside a vacancy of Se. No barrier to that change was calculated, so a plain vacancy may persist, with other levels. Only the nearest neighbours are listed, so longer bonds may be left out."]}, "run_times": {"this_property": ["Our DFT code, r²SCAN single point (8 atoms, 75 k-points): 8 s on 4 vCPUs (Intel Xeon Platinum 8488C).", "Our DFT code, HSE06 single point with band energies (8 atoms, 75 k-points, bands at 3 k-points): 44 s on 16 vCPUs (Intel Xeon).", "Our DFT code, r²SCAN single point with band energies (8 atoms, 5×5×5 k-mesh, bands at 4 k-points): 10 s on 4 vCPUs (Intel Xeon).", "Our DFT code, r²SCAN DFPT Γ-point phonons, permittivity and Born charges with their ground state (8 atoms, 75 k-points, 7×7×7 k-mesh for the density and further k-points of its own for the field's response): 45 s on 16 vCPUs (AMD EPYC).", "pydefect, finite-size charge corrections, 41 runs: 2 to 3 s each on 4 vCPUs (AMD EPYC), summing to 84 s.", "Its runs, timed or not, include those on the perfect crystal, and any on an element, but not those behind its hull of competing phases."]}}